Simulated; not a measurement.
{"material": "amorphous Si₄₇B₂₅Zn₁₆La₁₂ oxide", "nominal_atomic_percent": {"B": 9.42, "La": 4.52, "O": 62.34, "Si": 17.7, "Zn": 6.03}, "how_its_cells_were_made": "The learned potential PET-MAD-S 1.6 cooled 6 melts of about 100 atoms (starting temperature 4200 to 4400 K) at 110 to 120 K/ps, with its pressure corrected to DFT's, to 45% of their starting temperature, and then to 300 K in a few ps. VASP, in r²SCAN+rVV10 without spin, then relaxed each glass's atoms and volume at 0 K. Springs kept the hot anions from pairing. So fast a quench leaves more disorder than a real glass has, and the composition may really crystallise or unmix.", "caution": "Some of these results are doubtful; see the notes after them.", "cell": "Number 2 of 6. One cell's values scatter about the glass's.", "atoms_in_the_cell": {"B": 10, "La": 4, "O": 63, "Si": 18, "Zn": 6}, "structure": {"method": "A learned potential's quench, last relaxed in r²SCAN+rVV10 by our DFT code.", "cubic_cell_side_angstrom": 11.056, "positions_angstrom": {"B": [[3.47, 10.32, 5.7], [0.47, 0.13, 1.58], [0.29, 7.36, 5.4], [4.09, 3.82, 5.57], [5.0, 8.11, 0.98], [0.89, 5.92, 0.37], [10.11, 7.27, 1.01], [6.55, 9.44, 7.25], [1.59, 9.49, 8.64], [0.8, 2.82, 9.56]], "La": [[8.93, 3.12, 10.52], [3.94, 4.14, 9.14], [4.37, 10.88, 10.17], [4.03, 7.08, 6.52]], "O": [[0.29, 0.12, 5.31], [3.23, 4.88, 5.35], [7.43, 9.72, 8.26], [4.62, 8.47, 10.79], [6.76, 9.94, 3.32], [4.83, 4.98, 0.03], [9.62, 10.47, 7.03], [4.26, 3.33, 6.8], [7.9, 7.88, 4.57], [1.78, 3.24, 8.74], [2.59, 6.0, 8.21], [1.14, 10.38, 7.66], [6.99, 2.27, 6.67], [6.16, 5.75, 2.35], [1.47, 6.63, 5.47], [8.91, 5.19, 9.17], [3.81, 5.21, 2.74], [1.35, 5.0, 3.39], [0.69, 6.16, 10.12], [7.41, 4.75, 0.44], [10.63, 2.61, 8.99], [4.18, 7.6, 1.96], [0.11, 10.69, 2.79], [1.69, 0.69, 1.36], [10.3, 6.76, 4.76], [3.83, 0.47, 5.68], [5.45, 5.97, 8.4], [6.89, 3.18, 9.28], [9.07, 3.39, 1.95], [0.84, 3.84, 5.64], [4.99, 6.91, 4.49], [8.77, 7.13, 1.37], [10.99, 5.96, 7.71], [8.27, 1.05, 8.78], [9.08, 10.19, 4.37], [5.56, 1.03, 8.4], [7.35, 2.78, 3.89], [5.48, 1.09, 3.31], [5.67, 10.88, 0.98], [2.41, 9.93, 9.58], [10.61, 8.42, 0.46], [7.37, 7.44, 10.12], [6.84, 9.83, 5.95], [10.9, 6.2, 1.24], [8.56, 6.49, 6.75], [5.72, 3.24, 1.9], [9.77, 9.99, 9.5], [0.87, 2.71, 10.95], [1.14, 8.18, 8.5], [8.32, 9.55, 0.54], [5.4, 8.82, 7.61], [4.85, 3.34, 4.52], [2.49, 3.07, 1.97], [6.32, 8.14, 1.39], [10.6, 0.04, 0.56], [8.23, 5.26, 4.37], [7.81, 1.01, 2.05], [3.42, 1.95, 10.76], [9.4, 4.02, 6.87], [2.01, 5.32, 0.8], [9.73, 1.63, 3.82], [3.07, 9.13, 5.72], [0.15, 8.6, 5.91]], "Si": [[9.83, 9.78, 0.03], [1.61, 5.03, 4.99], [0.07, 10.1, 6.51], [9.44, 5.43, 7.67], [5.75, 2.66, 3.39], [7.64, 8.06, 0.51], [4.8, 6.48, 2.98], [8.72, 6.61, 5.12], [7.64, 9.47, 4.57], [8.78, 10.59, 8.38], [2.41, 4.65, 2.23], [2.19, 2.1, 0.7], [10.31, 0.13, 4.07], [6.93, 1.92, 8.27], [8.55, 2.2, 2.88], [5.93, 4.66, 1.11], [6.41, 0.13, 2.33], [1.15, 6.58, 8.63]], "Zn": [[7.0, 5.48, 9.5], [5.09, 1.56, 6.5], [0.24, 3.29, 7.26], [8.02, 3.6, 5.62], [5.57, 7.71, 9.3], [8.29, 5.26, 2.38]]}}, "density": {"method": "The volume that VASP's r²SCAN+rVV10 gave after the learned potential's quench.", "known_error": "It was 4% from the measured density (root mean square) in 45 oxide glasses and dense films.", "g_per_cm3": 3.16}, "thermal_conductivity": {"method": "Calculated by the harmonic theory of Allen and Feldman, in r²SCAN+rVV10 without spin, by our plane-wave PAW DFT code. That relaxed the cell's atoms again at its volume, to 0.003 eV/Å, and found its force constants by perturbation theory, at 500 eV and Γ. They were interpolated to 4×4×4 wavevectors, with the long-ranged forces of the Born charges. A mode's diffusivity sums its couplings to the others by the heat flux, and we gave that sum's delta function a Gaussian's standard deviation of 1.4 meV, which is four spacings of the lower half of the modes. The modes have Bose–Einstein statistics, and the structure is frozen at every temperature. Anharmonicity, the long free paths of sound waves, any electrons' heat and a film's interfaces are left out.", "known_error": "It usually reads low, and it failed its check on films. For about 55 bulk oxide glasses at room temperature, it gave a median 0.8 of the measured value, and 0.65 to 1.1 for eight in ten. About a quarter of those were measured as diffusivities, which we multiplied by our own heat capacities. For 19 oxide and nitride films the median was 0.8 too, but that range was 0.5 to 1.6, and it predicted the changes between one laboratory's films no better than assuming none. In–Zn and In–Ga–Zn oxides read 0.45 to 0.75, and no oxide of Hf or Zr could be checked. Other temperatures are nearly unchecked, and the cold values can be much lower still, as Si₃N₄'s was at 100 K.", "at_300_k_w_per_m_k": 0.642, "along_x_y_and_z_at_300_k_w_per_m_k": [0.571, 0.642, 0.714], "by_temperature_w_per_m_k": {"100 K": 0.364, "150 K": 0.474, "200 K": 0.549, "250 K": 0.602, "300 K": 0.642, "400 K": 0.698, "500 K": 0.734, "600 K": 0.758}}, "dielectric_response": {"method": "Perturbation theory in r²SCAN+rVV10 by our DFT code, on a shifted 2×2×2 mesh, with the ions' part from the harmonic modes at Γ. One soft mode can dominate that part in a cell.", "known_error": "These weren't themselves checked against measurements. In 356 oxide cells both constants were a median 2% above those of a method in VASP, whose static constant erred by about 25% against measured oxides. That one was 1.6 to 1.8 times too high for five of nine films with much La or Zr, and only 0.4 to 0.6 of the four highest measured constants, those of Nb₂O₅, SrTa₂O₆, LaLuO₃ and a bismuth borate.", "electronic_dielectric_constant": 2.6, "static_dielectric_constant": 6.6, "mean_born_charges_e": {"B": 2.2, "La": 3.93, "O": -1.73, "Si": 3.28, "Zn": 2.05}}, "notes_on_the_results": {"caution": ["In this cell, as last relaxed in r²SCAN+rVV10 by our DFT code, boron has only two neighbours within 2 Å at 1 of 10 sites. The learned potential's fast quench often leaves such atoms, which a real glass needn't have. In r²SCAN+rVV10, cells with them typically have a harmonic mode at 1,800 to 2,100 cm⁻¹, which cells without them lack."]}, "run_times": ["r²SCAN+rVV10 relaxation, perturbation theory with a field and Allen–Feldman sums in our DFT code (101 atoms): 478 s on 16 vCPUs (AMD EPYC)."]}